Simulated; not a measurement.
{"formula": "Rb4PbO4", "space_group": "P-1", "property": "electric field gradients and quadrupole couplings", "method": {"name": "r²SCAN", "program": "dft", "known_error": "In our tests on 74 crystals, 83 quadrupole couplings of various elements lay typically 10% from the measured ones, and within 25% four times in five, though small ones can be far off."}, "notes": ["The gradients are for atoms at rest. Vzz is the tensor's principal value of largest size. A coupling is the size of eQVzz/h, for the isotope's tabulated quadrupole moment Q (Stone, IAEA, INDC(NDS)-0833, 2021). A site's number counts its element's sites in the structure's order.", "Spin–orbit coupling is left out, which can move the gradients at and beside Pb. In our tests it moved some heavy elements' by next to nothing, and Bi's in Bi₂Se₃ by over half.", "We haven't compared a gradient at Pb with measurement, so the known error doesn't cover it.", "The remaining notes are on the crystal's structure and ground state.", "The gap in r²SCAN is typically 20 to 30% too narrow, by our tests."], "values": {"sites": {"Rb1": {"Vzz_1e21_V_per_m2": 8.47, "asymmetry": 0.62, "Vzz_axis": "at 82° to its shortest bond (to O)", "isotope": "87Rb", "quadrupole_coupling_size_MHz": 27.3, "highest_NQR_line_MHz": 14.5}, "Rb2": {"Vzz_1e21_V_per_m2": -6.37, "asymmetry": 0.77, "Vzz_axis": "at 77° to its shortest bond (to O)", "isotope": "87Rb", "quadrupole_coupling_size_MHz": 20.5, "highest_NQR_line_MHz": 11.3}, "Rb3": {"Vzz_1e21_V_per_m2": 4.58, "asymmetry": 0.61, "Vzz_axis": "at 78° to its shortest bond (to O)", "isotope": "87Rb", "quadrupole_coupling_size_MHz": 14.8, "highest_NQR_line_MHz": 7.83}, "Rb4": {"Vzz_1e21_V_per_m2": 6.46, "asymmetry": 0.42, "Vzz_axis": "at 76° to its shortest bond (to O)", "isotope": "87Rb", "quadrupole_coupling_size_MHz": 20.9, "highest_NQR_line_MHz": 10.7}, "Pb": {"Vzz_1e21_V_per_m2": -7.36, "asymmetry": 0.67}, "O1": {"Vzz_1e21_V_per_m2": 11.4, "asymmetry": 0.11, "isotope": "17O", "quadrupole_coupling_size_MHz": 7.08, "highest_NQR_line_MHz": 2.12}, "O2": {"Vzz_1e21_V_per_m2": 12.5, "asymmetry": 0.08, "isotope": "17O", "quadrupole_coupling_size_MHz": 7.74, "highest_NQR_line_MHz": 2.32}, "O3": {"Vzz_1e21_V_per_m2": 12.4, "asymmetry": 0.05, "isotope": "17O", "quadrupole_coupling_size_MHz": 7.68, "highest_NQR_line_MHz": 2.3}, "O4": {"Vzz_1e21_V_per_m2": 12.4, "asymmetry": 0.05, "isotope": "17O", "quadrupole_coupling_size_MHz": 7.65, "highest_NQR_line_MHz": 2.29}}}, "structure": {"cell": {"a": 6.861, "b": 6.887, "c": 10.253, "alpha": 71.52, "beta": 78.94, "gamma": 66.95}, "sites": [["Rb", "2i", 0.2168, 0.4636, 0.1191], ["Rb", "2i", 0.2407, 0.2627, 0.5303], ["Rb", "2i", 0.2513, 0.9164, 0.3333], ["Rb", "2i", 0.2774, 0.0077, 0.9407], ["Pb", "2i", 0.2789, 0.6544, 0.7466], ["O", "2i", 0.0319, 0.8008, 0.8794], ["O", "2i", 0.121, 0.6645, 0.5893], ["O", "2i", 0.4648, 0.3413, 0.8545], ["O", "2i", 0.4707, 0.8457, 0.6899]], "relaxed_in": "r²SCAN", "starting_structure": "a calculated one from the Materials Cloud three-dimensional crystals database, as copied in the data set Massive Atomic Diversity"}, "ground_state": {"method": "r²SCAN", "program": "dft", "energy_above_hull_meV_per_atom": 0, "magnetic_order": "none"}, "run_times": {"this_property": ["r²SCAN single point with electric field gradients (18 atoms, 108 k-points): 12 s on 16 vCPUs (AMD EPYC)."]}}